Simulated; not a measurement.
{"formula": "Sc3PdSi2", "space_group": "Pnma", "property": "Bader charges", "method": {"name": "r²SCAN, with Bader's analysis of the density", "program": "our DFT code", "known_error": "In our tests on over 100 crystals, our DFT code's and VASP's mean charges of an element differed by 0.01 e in the median, and by about 0.3 e at most, in perchlorates, where our DFT code's match a calculation with all the electrons."}, "notes": ["Sites are numbered by element in the order of the structure's list, and are given only where an element's atoms differ by 0.05 e or more.", "A Bader charge is not an oxidation state: in a salt it's usually smaller, and in an alloy it also counts how the atoms share the space.", "Our own script averages the atoms' charges, and gives any maximum of the density on a bond between two like atoms of a non-metal or metalloid to those atoms.", "Electrons between the atoms, as in an electride, count as an atom's unless the density has a maximum there."], "caution": "The crystal's structure or ground state is in some doubt; see the notes after the results.", "structure": {"cell": {"a": 10.835, "b": 4.099, "c": 10.257}, "sites": [["Sc", "4c", 0.0501, 0.25, 0.1237], ["Sc", "4c", 0.2175, 0.25, 0.8081], ["Sc", "4c", 0.3695, 0.25, 0.0687], ["Pd", "4c", 0.1245, 0.25, 0.3758], ["Si", "4c", 0.314, 0.25, 0.5108], ["Si", "4c", 0.4919, 0.25, 0.8121]], "relaxed_in": "r²SCAN", "starting_structure": "a calculated one from the Alexandria database"}, "values": {"mean_charges_e": {"Sc": 1.53, "Pd": -1.49, "Si": -1.55}, "charges_of_unlike_sites_e": {"Sc1": 1.55, "Sc2": 1.52, "Sc3": 1.5, "Si1": -1.79, "Si2": -1.3}, "mean_basin_volumes_Å3": {"Sc": 12.1, "Pd": 22.8, "Si": 27.3}}, "ground_state": {"method": "r²SCAN", "program": "our DFT code", "energy_above_hull_meV_per_atom": 66, "magnetic_order": "ferromagnetic", "kind_of_order_is_decided_in_this_method": false}, "notes_on_the_results": {"notes": ["The remaining notes are on the crystal's structure and ground state.", "The magnetic order is undecided, since the lowest states are too close to rank with confidence. DFT often gives a metal weak moments that the real one lacks, so this one's may not be real."]}, "run_times": {"this_property": ["Our DFT code, r²SCAN single point with Bader charges (24 atoms, 216 k-points, spin-polarised): 2.1 min on 16 vCPUs (Intel Xeon)."]}}